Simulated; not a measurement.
{"step": "SiH2I2* → SiHI2* + H*", "covered_by": "I*, 8 in the cell, or 5.9 a nm²", "face": "C54-TiSi₂(111)", "about": "Part of a network of reactions for the thermal atomic layer deposition of TiSi2 on itself. The slab was cut from the crystal at rev-vdW-DF2's lattice (a = 4.805, b = 8.267, c = 8.541 Å), and is 6.9 Å thick, with its lowest 42% of atoms held and Si outermost. In rev-vdW-DF2 it had the lowest surface energy of 26 endings of 9 low-index faces that aren't polar, each in its smallest cell, at chemical potentials midway between those of the film's equilibria with its two neighbouring solids. In rev-vdW-DF2's tests of this slab with Cl, CO and an adatom, a finer k-mesh than the energies' moved an energy of adsorption by up to 0.01 eV (1.1%), a wider cell (where the site was the same) by 0.006 eV (0.5%), and more held layers by 0.04 eV (3.5%), where the percentages are of those energies' mean size. The film is taken to be this form of the crystal, though it may grow in another, or be amorphous.", "method": "Plane-wave PAW DFT in our DFT code. rev-vdW-DF2 made the structures and vibrations, from starts that learned potentials proposed, and r²SCAN+rVV10, optB88-vdW and RPBE are single points on those structures. optB88-vdW is close kin to rev-vdW-DF2, so their agreement shows little. RPBE has no dispersion, so it binds large fragments too weakly, to the slab and to each other. A star marks what is adsorbed. Energies are electronic, with no zero-point energy unless they say so. PET-MAD ran with D3 dispersion. The slab is Ti24Si48, with its lowest 30 atoms held, in a cell of 1.36 nm² by 25 Å, with a dipole correction. Its k-mesh is 2×2 shifted for structures and 3×3 for energies, which are extrapolated from a Gaussian smearing of 0.2 eV. Each energy had a search for lower electronic states. rev-vdW-DF2's also tested for a magnet, and the other methods have spin only where it found one. In a bond or a structure the slab's atoms are marked (s) and the layer's (l), and z is from the slab's highest atom under the layer alone. Atoms count as bonded within 1.22 times the sum of their covalent radii plus 0.1 Å, and hollows of different stacking aren't told apart. Wavenumbers are with the slab held still, so by the reduced mass the stretch of a bond to one of its atoms is too low, by up to about half where that atom is much the lighter. The layer is held still too, so the stretch of a heavy atom's bond to one of its light atoms can be several times too low. The layer's copies are spectators, and whatever the equation names is added to them. Every structure has that same count, which stay whole on the slab but are arranged anew, and its energy is taken against the layer alone, as its own search arranged it, which needn't be the lowest way. What is added can squeeze the spectators into the rest of a small cell, which can cost more than on a wide face at this coverage. Only a metal atom that is added, bare or in a complex, may bond to spectators, and not if one of its ligands is their like. Any other bond to one counts as another species, and so as another step. Whether such a layer would form, or last at a process's temperature, isn't tested here. Each reactant and product is at its lowest found, in a cell of its own with the whole layer. But SiH2I2* was sought by landing the free molecule, so a lower form may lie behind a barrier. A path may pass through such a form, and the values still count from the given one.", "the_layer_alone_in_rev-vdW-DF2": {"copies_by_their_bonds": {"I to 1 Si and 1 Ti": 6, "I to 1 Si": 2}}, "search": "The learned potential PET-MAD began 18 scans and 40 guesses with the bonds half made, tried tops in 80 further arrangements of the spectators, and refined the lowest. DFT tried 1 of its lowest paths, and a lower one may exist. Moves between sites, of the spectators too, are taken to be faster than the step.", "known_errors": ["Against 15 barriers of small molecules on Ru, Rh, Ir and NiAl, derived from measurements (three are those of functionals that match molecular beams, one of them RPBE), the mean absolute error was 0.41 eV (46% of the mean size) in rev-vdW-DF2, 0.50 (55%) in r²SCAN+rVV10, 0.35 (39%) in optB88-vdW and 0.16 (18%) in RPBE. On average rev-vdW-DF2 put the 7 from the gas 0.56 eV (77%) too low, the 5 splittings on the surface 0.29 eV (31%) too low and the 3 recombinations 0.28 eV (22%) too high. In rev-vdW-DF2, 29 differences between them of over 0.2 eV (0.87 on average) were 58% off, and 86% had the right sign. So rev-vdW-DF2 missed our pass mark (0.2 eV and 25%, with differences under 50% off and 85% right in sign). RPBE met it. Trends between faces are barely tested. No measured case had a halogen, a precursor or a large ligand, or was on Mo or a silicide.", "That check is of clean faces. Among spectators only two values were checked, water's binding among O on Ru and CO's barrier to burning among O on Rh (with 0.44 of a layer, against the measured 0.5), and the mean absolute error was 0.18 eV (20% of the mean size) in rev-vdW-DF2, 0.33 (37%) in r²SCAN+rVV10, 0.18 (21%) in optB88-vdW and 0.27 (30%) in RPBE. These are too few for a pass.", "A lower arrangement may exist. A fragment that is no step's reactant has seldom had such a start.", "Of 161 random states and tops on covered faces, a search twice as long from another seed found one lower by over 0.1 eV for 29 (18%), by 1.12 eV at most, and only a higher one for 25. It found one for 1 of the 2 that had none.", "In 14 random cases with no spin in the narrower cells, VASP's r²SCAN+rVV10 gave the saddles' heights over their two ends within 0.008 eV of this program's on average (1.0% of their mean size), and 0.04 eV at worst."], "outcome": "On the lowest proposed path DFT couldn't converge this step's saddle, so the barrier is only an estimate, which may be too high or too low. The top is no stationary point: DFT relaxed it with its reacting coordinates held where PET-MAD's path was highest, and with springs on any other bond within the adsorbate that was about to part. ", "reaction_energy_eV": {"covered": {"rev-vdW-DF2": -0.07, "r²SCAN+rVV10": 0.18, "optB88-vdW": 0.13, "RPBE": 0.9, "range": "0.97 eV, 303% of their mean size (0.25 eV without RPBE)", "signs": "differ"}, "clean": {"rev-vdW-DF2": -0.89, "r²SCAN+rVV10": -0.86, "optB88-vdW": -0.79, "RPBE": -0.71}}, "in_rev-vdW-DF2": {"apart": {"SiH2I2*": "it lies clear of the slab", "H*": "H to 1 Si", "SiHI2*": "Si to 1 Si"}, "at_the_top": {"bonds_to_the_slab_Å": {"Si2–Si(s)": [2.54], "H3–Si(s)": [1.72], "H3–Ti(s)": [1.89]}, "own_bonds_Å": {"I1–Si2": 2.5, "Si2–H4": 1.51, "Si2–I5": 2.52}, "bader_charge_e": -0.56, "bader_charges_e": {"I1": -0.4, "Si2": 1.37, "H3": -0.54, "H4": -0.6, "I5": -0.4}, "work_function_eV": {"the_layer_alone": 4.99, "with_it": 5.15}, "wavenumbers_cm-1": "46i 35 39 49 59 97 124 268 317 374 585 712 878 1247 2026", "to_the_nearest_spectators_Å": ["I1–I(l) 3.73", "I5–I(l) 3.73", "I1–I(l) 3.96"], "structure_Å": "I1 0.00 0.00 2.91; Si2 -0.39 2.10 1.62; H3 -0.83 0.73 0.13; H4 1.05 2.38 1.28; I5 -1.05 3.70 3.44; Si(s) -0.56 3.64 -0.39; Ti(s) -1.81 1.54 -1.27; Si(s) 0.16 0.06 -1.11; I(l) -1.65 -3.32 2.45; I(l) -3.08 5.39 0.81; I(l) -3.88 0.57 2.35"}}, "notes": ["On the clean face's lowest proposed path DFT found no saddle, as it only falls towards the products, so there is no top to compare.", "SiH2I2* is bound differently on the clean face (I to 1 Ti), so the two faces' values are of unlike states.", "In RPBE the reactant lies above the free molecule at this structure, so barriers and rates from that state mean little there."], "doubts": ["Some of these results are doubtful; see the notes after them."], "notes_on_the_results": {"doubts": ["SiH2I2* on the clean face has a pose 0.46 eV lower in rev-vdW-DF2 that counts as broken, though its Si–H distance is only 2.06 Å, so its energy depends on where a bond is taken to end.", "In rev-vdW-DF2 2 of 5 starts of SiH2I2* on the clean face didn't stay as they were. The lowest of those became SiHI2* + H*, 0.46 eV below the given state, which may be short-lived.", "On PET-MAD 17 of 112 starts of SiH2I2* on the clean face broke up, so it may split as it lands. Its state is only the lowest that stayed whole.", "H*, with the layer, moves an atom of the slab by about 1.15 Å, so it doesn't simply lie on the face as that was cut.", "The top, with the layer, moves an atom of the slab by about 0.83 Å, so it doesn't simply lie on the face as that was cut."]}, "run_times": ["a search for a fragment's layers with the learned potential PET-MAD (90 atoms): 1,979 s on 16 vCPUs (AMD EPYC).", "anneals by molecular dynamics, and relaxations with a learned potential, and not DFT (80 atoms): 102 s on one shared H100.", "relaxations with a learned potential, and not DFT (80 atoms): 1 s on one shared H100.", "rev-vdW-DF2 relaxation of a slab in our DFT code, 5 runs (80 atoms): 59 to 98 s each on 16 vCPUs (AMD EPYC).", "rev-vdW-DF2 single point on a slab in our DFT code, with a search for lower electronic states, 4 runs (80 to 85 atoms): 37 to 368 s each on 16 vCPUs (AMD EPYC).", "a search for a fragment's poses with the learned potential PET-MAD (77 atoms): 744 s on 16 vCPUs (AMD EPYC).", "a search for a step's saddles with the learned potential PET-MAD, 2 runs (77 to 85 atoms): 1,376 to 1,728 s each on 16 vCPUs (AMD EPYC).", "a search for a fragment's poses among spectators with the learned potential PET-MAD (85 atoms): 589 s on 16 vCPUs (AMD EPYC).", "rev-vdW-DF2 search for a saddle and its ends in our DFT code, with the learned potential PET-MAD choosing the steps (85 atoms): 5,425 s on 16 vCPUs (Intel Xeon).", "r²SCAN+rVV10 single point on a slab in our DFT code, with a search for lower electronic states, 2 runs (80 to 85 atoms): 123 to 140 s each on 16 vCPUs (AMD EPYC).", "optB88-vdW single point on a slab in our DFT code, with a search for lower electronic states, 2 runs (80 to 85 atoms): 45 to 49 s each on 16 vCPUs (AMD EPYC).", "RPBE single point on a slab in our DFT code, with a search for lower electronic states, 2 runs (80 to 85 atoms): 36 to 40 s each on 16 vCPUs (AMD EPYC, Intel Xeon).", "rev-vdW-DF2 force constants of an adsorbate by finite differences in our DFT code (85 atoms): 363 s on 16 vCPUs (AMD EPYC)."]}